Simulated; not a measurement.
{"formula": "IrSi3P2", "space_group": "P1", "property": "band gap under pressure", "method": {"name": "r²SCAN, from cells of slightly less and more volume with the shape and atoms relaxed, at 0 K", "program": "dft", "known_error": "In our tests of r²SCAN on nine mostly stiff crystals without moments, the gap's dE/d ln V was on average 1.0 eV from the measured one and its dE/dP 7 meV per GPa, though a soft crystal's error per GPa can be many times that."}, "notes": ["The slopes leave out spin–orbit coupling, which can change them."], "values": {"gap_slope_with_pressure_meV_per_GPa": 16.3, "gap_slope_with_log_volume_eV": -2.28, "least_direct_gap_slope_with_log_volume_eV": -4.09, "hydrostatic_bulk_modulus_GPa": 140}, "structure": {"cell": {"a": 5.12, "b": 5.512, "c": 7.581, "alpha": 94.83, "beta": 93.4, "gamma": 109.32}, "sites": [["Ir", "1a", 0, 0, 0], ["Ir", "1a", 0.1248, 0.2476, 0.3958], ["Si", "1a", 0.1921, 0.7263, 0.8242], ["Si", "1a", 0.339, 0.998, 0.2262], ["Si", "1a", 0.4796, 0.2811, 0.6398], ["Si", "1a", 0.6946, 0.6108, 0.0847], ["Si", "1a", 0.7762, 0.2468, 0.1703], ["Si", "1a", 0.8132, 0.8711, 0.4942], ["P", "1a", 0.3161, 0.3879, 0.8979], ["P", "1a", 0.4302, 0.6502, 0.3099], ["P", "1a", 0.6303, 0.965, 0.7504], ["P", "1a", 0.9207, 0.5218, 0.5714]], "relaxed_in": "r²SCAN", "starting_structure": "a calculated one from the Alexandria database"}, "ground_state": {"method": "r²SCAN", "program": "dft", "energy_above_hull_meV_per_atom": 84, "band_gap_eV": 0.63, "band_gap_with_spin_orbit_eV": 0.63, "magnetic_order": "none"}, "notes_on_the_results": {"notes": ["With 2% less and more volume (steps of 0.02 in ln V), and the shape and atoms relaxed, the pressure changes by +2.93 and −2.67 GPa, which is a bulk modulus of 140 GPa. Each 1% of volume changes a by 0.26%, b by 0.28% and c by 0.43%, and the angles too.", "The r²SCAN gap changes by +46 meV when squeezed and by −45 meV when stretched, so dE/d ln V is −2.28 eV and dE/dP is 16.3 meV per GPa.", "The least direct gap changes by +83 meV when squeezed and by −81 meV when stretched, so its dE/d ln V is −4.09 eV and its dE/dP is 29.2 meV per GPa.", "The remaining notes are on the crystal's structure and ground state.", "At its size, the gap in r²SCAN is typically 20 to 40% too narrow, by our tests, and can be under half the real one."]}, "run_times": {"this_property": ["r²SCAN relaxation in a fixed cell, 9 runs (12 atoms, 216 k-points): from 21 s (3 steps) to 37 s (5 steps) on 16 vCPUs (AMD EPYC), summing to 4.7 min.", "r²SCAN single point with band energies, 3 runs (12 atoms, 120 k-points, bands at 89 k-points): 11 to 13 s each on 16 vCPUs (AMD EPYC), summing to 35 s.", "Together these used 85 vCPU-minutes."]}}